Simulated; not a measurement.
{"formula": "Ba2BiMnO6", "space_group": "Fm-3m", "property": "magnetic ground state among collinear orders", "method": {"name": "r²SCAN+U (U = 1.7 eV on Mn)", "program": "dft", "known_error": "On oxides and halides with a U in our tests, it told rightly whether a magnet has a net moment or is an antiferromagnet in 158 of 184, missed measured ordered moments by 0.3 μB on average, and gave an order to 10 of 11 that really have none. Its competing phases and elements may have used any of our builds. Put on one zero, their energies agreed within 0.13 meV per atom in nine of ten, but about one magnetic run in fifty ended in another state."}, "notes": ["The moments are spins alone, and a site's is that within a sphere whose radius is about 0.4 of its atom's shortest bond.", "The values with spin–orbit coupling rest on a further run, with no atom moved and the spins started along c. All the others leave it out."], "caution": "Some of these results are doubtful; see the notes after them.", "structure": {"cell": {"a": 8.247}, "sites": [["Ba", "8c", 0.25, 0.25, 0.25], ["Bi", "4a", 0, 0, 0], ["Mn", "4b", 0.5, 0.5, 0.5], ["O", "24e", 0.2608, 0, 0]], "relaxed_in": "r²SCAN+U (U = 1.7 eV on Mn)", "starting_structure": "a calculated one from the Alexandria database"}, "values": {"magnetic_order": "antiferromagnetic", "kind_of_order_is_decided_in_this_method": true, "net_moment_μB_per_formula_unit": 0.0, "site_moments_μB": {"Mn": [3.14, -3.14]}, "with_spin_orbit": {"sizes_of_spin_moments_μB": {"Mn": 3.15}}, "without_it_on_the_same_k_points": {"sizes_of_spin_moments_μB": {"Mn": 3.14}}, "list_of_orders": [{"order": "the ground state's order (spins opposed in half of the Mn–Mn pairs at 5.83 Å)", "energy_meV_per_magnetic_atom": -73}, {"order": "spins opposed in 2/3 of the Mn–Mn pairs at 5.83 Å", "energy_meV_per_magnetic_atom": -3.1}, {"order": "parallel spins", "energy_meV_per_magnetic_atom": 0}]}, "ground_state": {"method": "r²SCAN+U", "program": "dft", "energy_above_hull_meV_per_atom": 52}, "notes_on_the_results": {"notes": ["By their coarse meshes of k-points, the list's energies can be several meV off.", "Spins are opposed in half of the Mn–Mn pairs at 5.83 Å and in all at 8.25 Å. The spins form alternating (111) layers, 4.8 Å apart.", "This is the lowest state found from three collinear starts. The list's distances and energies, per Mn, are from rougher runs with fewer k-points, on the structure relaxed from parallel spins. With the two compared states relaxed and with the full k-points, this state lies 58 meV per Mn below parallel spins.", "The electrons with a U may settle in several states, and this is the lowest that a search found in this cell.", "The crystal comes out as a metal with its U, which suits insulators: a U favours moments, and an order of charges or orbitals that would open a gap can be missed."]}}